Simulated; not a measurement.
{"series": "On SnF₄(001), a compound of Si hands one Cl to one Sn atom, and leaves with one of the surface's halogen atoms", "what_changes": "the ligands that stay", "about": "These values are gathered from the members' own records, and the series may have further members that aren't given here. A pair of members is compared in the methods that have both. The methods disagree on it if two put it in opposite orders, each by more than any stated margin, and it's otherwise too close to tell if one is within that margin. Signs are counted likewise. A percentage is null where the mean size is within the margin. Agreement between methods doesn't show that they're right.", "quantities": [{"quantity": "the barrier from the lowest earlier minimum on the surface to the saddle, in eV", "methods_and_checks": ["A model of a step in thermal atomic layer etching. Materials and reagents are varied systematically, so this pair needn't be a known or workable etch. A star marks what is bound to the surface. Each gas is the one written molecule, though some would condense or form dimers, as those of Al and Ga do strongly. Plane-wave PAW DFT on slabs in the DFT code, with no zero-point terms. A learned potential proposed the structures, r²SCAN+rVV10 converged them, and any other method is a single point on those. This sort missed our check against the temperatures at which chlorosilanes begin to exchange Cl for F on fluoride powders, which tests only an order. Over 14 cases, the path's highest point over the free reagent in r²SCAN+rVV10 put 16 of 22 like pairs (73%) in the measured order, where the mark was 75% and chance gives 50%. No other reagent or sort of surface was tested. Si(CH₃)₄, which doesn't react, lay above SiCl₄ on 5 of the 5 fluorides that have both values, where the mark was 5 of 6. No single step's measured barrier was found. RPBE has no dispersion term, so can put a state that dispersion binds, as it does a large adsorbed molecule, far too high. The methods' agreement is therefore also counted without it. A search with twice the effort and another seed led DFT to a highest saddle or a product over 0.1 eV lower in 8 of 28 repeated cases (by up to 1.19 eV), and to another sort of outcome in 3. On bare oxides alone, it found a lower one in 4 of 7. "], "members": [{"member": "SiCl₂(CH₃)₂", "note": "F* + SiCl₂(CH₃)₂ → Cl* + SiFCl(CH₃)₂. Si goes to a terminal F of the same Sn atom. The path starts after a move of one of the surface's F, whose barrier is unknown. Its own record lists a doubt.", "r²SCAN+rVV10": 0.74, "HSE06-D3(BJ)": 0.65, "rev-vdW-DF2": 0.9, "RPBE": 1.11, "ωB97M-V": 0.69}, {"member": "SiCl₃(CH₃)", "note": "F* + SiCl₃(CH₃) → Cl* + SiFCl₂(CH₃). Si goes to a terminal F of the same Sn atom.", "r²SCAN+rVV10": 0.89, "HSE06-D3(BJ)": 0.95, "rev-vdW-DF2": 0.8, "RPBE": 1.11, "ωB97M-V": 0.91}, {"member": "SiCl₄", "note": "F* + SiCl₄ → Cl* + SiFCl₃. Si goes to a terminal F of the same Sn atom.", "r²SCAN+rVV10": 1.01, "HSE06-D3(BJ)": 1.09, "rev-vdW-DF2": 0.96, "RPBE": 1.32, "ωB97M-V": 1.05}, {"member": "SiHCl(CH₃)₂", "note": "F* + SiHCl(CH₃)₂ → Cl* + SiHF(CH₃)₂. Si goes to a terminal F of the same Sn atom. The path starts after a move of one of the surface's F, whose barrier is unknown. Its own record lists a doubt.", "r²SCAN+rVV10": 0.71, "HSE06-D3(BJ)": 0.69, "rev-vdW-DF2": 0.77, "RPBE": 0.96, "ωB97M-V": 0.66}], "agreement": {"margin": 0.03, "all methods but RPBE": {"on_each_member's_sign": {"agree": 4, "disagree": 0}, "on_each_pair's_order": {"agree": 3, "disagree": 2, "too_close_to_tell": 1}}, "all methods": {"on_each_member's_sign": {"agree": 4, "disagree": 0}, "on_each_pair's_order": {"agree": 3, "disagree": 2, "too_close_to_tell": 1}}, "HSE06-D3(BJ) against r²SCAN+rVV10": {"on_each_member's_sign": {"agree": 4, "disagree": 0}, "on_each_pair's_order": {"agree": 5, "disagree": 0, "too_close_to_tell": 1}, "mean_difference": 0.0075, "mean_absolute_difference_as_percent_of_the_mean_size": 7.5, "mean_absolute_difference_in_changes_between_members_as_percent_of_their_mean_size": 56.2}, "rev-vdW-DF2 against r²SCAN+rVV10": {"on_each_member's_sign": {"agree": 4, "disagree": 0}, "on_each_pair's_order": {"agree": 3, "disagree": 1, "too_close_to_tell": 2}, "mean_difference": 0.02, "mean_absolute_difference_as_percent_of_the_mean_size": 10.7, "mean_absolute_difference_in_changes_between_members_as_percent_of_their_mean_size": 81.9}, "ωB97M-V against r²SCAN+rVV10": {"on_each_member's_sign": {"agree": 4, "disagree": 0}, "on_each_pair's_order": {"agree": 5, "disagree": 0, "too_close_to_tell": 1}, "mean_difference": -0.01, "mean_absolute_difference_as_percent_of_the_mean_size": 4.8, "mean_absolute_difference_in_changes_between_members_as_percent_of_their_mean_size": 32.4}, "RPBE against r²SCAN+rVV10": {"on_each_member's_sign": {"agree": 4, "disagree": 0}, "on_each_pair's_order": {"agree": 4, "disagree": 0, "too_close_to_tell": 2}, "mean_difference": 0.288, "mean_absolute_difference_as_percent_of_the_mean_size": 34.3, "mean_absolute_difference_in_changes_between_members_as_percent_of_their_mean_size": 48.6}}}, {"quantity": "the largest rise on the whole way from the reactants to the products, any desorption included, in eV", "methods_and_checks": ["A model of a step in thermal atomic layer etching. Materials and reagents are varied systematically, so this pair needn't be a known or workable etch. A star marks what is bound to the surface. Each gas is the one written molecule, though some would condense or form dimers, as those of Al and Ga do strongly. Plane-wave PAW DFT on slabs in the DFT code, with no zero-point terms. A learned potential proposed the structures, r²SCAN+rVV10 converged them, and any other method is a single point on those. This sort missed our check against the temperatures at which chlorosilanes begin to exchange Cl for F on fluoride powders, which tests only an order. Over 14 cases, the path's highest point over the free reagent in r²SCAN+rVV10 put 16 of 22 like pairs (73%) in the measured order, where the mark was 75% and chance gives 50%. No other reagent or sort of surface was tested. Si(CH₃)₄, which doesn't react, lay above SiCl₄ on 5 of the 5 fluorides that have both values, where the mark was 5 of 6. No single step's measured barrier was found. RPBE has no dispersion term, so can put a state that dispersion binds, as it does a large adsorbed molecule, far too high. The methods' agreement is therefore also counted without it. A search with twice the effort and another seed led DFT to a highest saddle or a product over 0.1 eV lower in 8 of 28 repeated cases (by up to 1.19 eV), and to another sort of outcome in 3. On bare oxides alone, it found a lower one in 4 of 7. "], "members": [{"member": "SiCl₂(CH₃)₂", "note": "F* + SiCl₂(CH₃)₂ → Cl* + SiFCl(CH₃)₂. Si goes to a terminal F of the same Sn atom. The path starts after a move of one of the surface's F, whose barrier is unknown. Its own record lists a doubt.", "r²SCAN+rVV10": 0.74, "HSE06-D3(BJ)": 0.65, "rev-vdW-DF2": 0.9, "RPBE": 1.38, "ωB97M-V": 0.69}, {"member": "SiCl₃(CH₃)", "note": "F* + SiCl₃(CH₃) → Cl* + SiFCl₂(CH₃). Si goes to a terminal F of the same Sn atom.", "r²SCAN+rVV10": 0.89, "HSE06-D3(BJ)": 0.95, "rev-vdW-DF2": 0.8, "RPBE": 1.56, "ωB97M-V": 0.91}, {"member": "SiCl₄", "note": "F* + SiCl₄ → Cl* + SiFCl₃. Si goes to a terminal F of the same Sn atom.", "r²SCAN+rVV10": 1.01, "HSE06-D3(BJ)": 1.09, "rev-vdW-DF2": 0.96, "RPBE": 1.74, "ωB97M-V": 1.05}, {"member": "SiHCl(CH₃)₂", "note": "F* + SiHCl(CH₃)₂ → Cl* + SiHF(CH₃)₂. Si goes to a terminal F of the same Sn atom. The path starts after a move of one of the surface's F, whose barrier is unknown. Its own record lists a doubt.", "r²SCAN+rVV10": 0.71, "HSE06-D3(BJ)": 0.69, "rev-vdW-DF2": 0.77, "RPBE": 0.96, "ωB97M-V": 0.66}], "agreement": {"margin": 0.03, "all methods but RPBE": {"on_each_member's_sign": {"agree": 4, "disagree": 0}, "on_each_pair's_order": {"agree": 3, "disagree": 2, "too_close_to_tell": 1}}, "all methods": {"on_each_member's_sign": {"agree": 4, "disagree": 0}, "on_each_pair's_order": {"agree": 3, "disagree": 2, "too_close_to_tell": 1}}, "HSE06-D3(BJ) against r²SCAN+rVV10": {"on_each_member's_sign": {"agree": 4, "disagree": 0}, "on_each_pair's_order": {"agree": 5, "disagree": 0, "too_close_to_tell": 1}, "mean_difference": 0.0075, "mean_absolute_difference_as_percent_of_the_mean_size": 7.5, "mean_absolute_difference_in_changes_between_members_as_percent_of_their_mean_size": 56.2}, "rev-vdW-DF2 against r²SCAN+rVV10": {"on_each_member's_sign": {"agree": 4, "disagree": 0}, "on_each_pair's_order": {"agree": 3, "disagree": 1, "too_close_to_tell": 2}, "mean_difference": 0.02, "mean_absolute_difference_as_percent_of_the_mean_size": 10.7, "mean_absolute_difference_in_changes_between_members_as_percent_of_their_mean_size": 81.9}, "ωB97M-V against r²SCAN+rVV10": {"on_each_member's_sign": {"agree": 4, "disagree": 0}, "on_each_pair's_order": {"agree": 5, "disagree": 0, "too_close_to_tell": 1}, "mean_difference": -0.01, "mean_absolute_difference_as_percent_of_the_mean_size": 4.8, "mean_absolute_difference_in_changes_between_members_as_percent_of_their_mean_size": 32.4}, "RPBE against r²SCAN+rVV10": {"on_each_member's_sign": {"agree": 4, "disagree": 0}, "on_each_pair's_order": {"agree": 5, "disagree": 0, "too_close_to_tell": 1}, "mean_difference": 0.573, "mean_absolute_difference_as_percent_of_the_mean_size": 68.4, "mean_absolute_difference_in_changes_between_members_as_percent_of_their_mean_size": 140.0}}}, {"quantity": "the saddle's energy from the gas, in eV", "methods_and_checks": ["A model of a step in thermal atomic layer etching. Materials and reagents are varied systematically, so this pair needn't be a known or workable etch. A star marks what is bound to the surface. Each gas is the one written molecule, though some would condense or form dimers, as those of Al and Ga do strongly. Plane-wave PAW DFT on slabs in the DFT code, with no zero-point terms. A learned potential proposed the structures, r²SCAN+rVV10 converged them, and any other method is a single point on those. This sort missed our check against the temperatures at which chlorosilanes begin to exchange Cl for F on fluoride powders, which tests only an order. Over 14 cases, the path's highest point over the free reagent in r²SCAN+rVV10 put 16 of 22 like pairs (73%) in the measured order, where the mark was 75% and chance gives 50%. No other reagent or sort of surface was tested. Si(CH₃)₄, which doesn't react, lay above SiCl₄ on 5 of the 5 fluorides that have both values, where the mark was 5 of 6. No single step's measured barrier was found. RPBE has no dispersion term, so can put a state that dispersion binds, as it does a large adsorbed molecule, far too high. The methods' agreement is therefore also counted without it. A search with twice the effort and another seed led DFT to a highest saddle or a product over 0.1 eV lower in 8 of 28 repeated cases (by up to 1.19 eV), and to another sort of outcome in 3. On bare oxides alone, it found a lower one in 4 of 7. "], "members": [{"member": "SiCl₂(CH₃)₂", "note": "F* + SiCl₂(CH₃)₂ → Cl* + SiFCl(CH₃)₂. Si goes to a terminal F of the same Sn atom. The path starts after a move of one of the surface's F, whose barrier is unknown. Its own record lists a doubt.", "r²SCAN+rVV10": 0.33, "HSE06-D3(BJ)": 0.45, "rev-vdW-DF2": 0.36, "RPBE": 1.38, "ωB97M-V": 0.35}, {"member": "SiCl₃(CH₃)", "note": "F* + SiCl₃(CH₃) → Cl* + SiFCl₂(CH₃). Si goes to a terminal F of the same Sn atom.", "r²SCAN+rVV10": 0.47, "HSE06-D3(BJ)": 0.59, "rev-vdW-DF2": 0.52, "RPBE": 1.56, "ωB97M-V": 0.5}, {"member": "SiCl₄", "note": "F* + SiCl₄ → Cl* + SiFCl₃. Si goes to a terminal F of the same Sn atom.", "r²SCAN+rVV10": 0.65, "HSE06-D3(BJ)": 0.76, "rev-vdW-DF2": 0.72, "RPBE": 1.74, "ωB97M-V": 0.7}, {"member": "SiHCl(CH₃)₂", "note": "F* + SiHCl(CH₃)₂ → Cl* + SiHF(CH₃)₂. Si goes to a terminal F of the same Sn atom. The path starts after a move of one of the surface's F, whose barrier is unknown. Its own record lists a doubt.", "r²SCAN+rVV10": 0.27, "HSE06-D3(BJ)": 0.41, "rev-vdW-DF2": 0.15, "RPBE": 0.93, "ωB97M-V": 0.24}], "agreement": {"margin": 0.03, "all methods but RPBE": {"on_each_member's_sign": {"agree": 4, "disagree": 0}, "on_each_pair's_order": {"agree": 6, "disagree": 0}}, "all methods": {"on_each_member's_sign": {"agree": 4, "disagree": 0}, "on_each_pair's_order": {"agree": 6, "disagree": 0}}, "HSE06-D3(BJ) against r²SCAN+rVV10": {"on_each_member's_sign": {"agree": 4, "disagree": 0}, "on_each_pair's_order": {"agree": 6, "disagree": 0}, "mean_difference": 0.122, "mean_absolute_difference_as_percent_of_the_mean_size": 28.5, "mean_absolute_difference_in_changes_between_members_as_percent_of_their_mean_size": 7.0}, "rev-vdW-DF2 against r²SCAN+rVV10": {"on_each_member's_sign": {"agree": 4, "disagree": 0}, "on_each_pair's_order": {"agree": 6, "disagree": 0}, "mean_difference": 0.0075, "mean_absolute_difference_as_percent_of_the_mean_size": 15.7, "mean_absolute_difference_in_changes_between_members_as_percent_of_their_mean_size": 46.1}, "ωB97M-V against r²SCAN+rVV10": {"on_each_member's_sign": {"agree": 4, "disagree": 0}, "on_each_pair's_order": {"agree": 6, "disagree": 0}, "mean_difference": 0.0175, "mean_absolute_difference_as_percent_of_the_mean_size": 7.6, "mean_absolute_difference_in_changes_between_members_as_percent_of_their_mean_size": 19.5}, "RPBE against r²SCAN+rVV10": {"on_each_member's_sign": {"agree": 4, "disagree": 0}, "on_each_pair's_order": {"agree": 6, "disagree": 0}, "mean_difference": 0.972, "mean_absolute_difference_as_percent_of_the_mean_size": 226.2, "mean_absolute_difference_in_changes_between_members_as_percent_of_their_mean_size": 103.9}}}, {"quantity": "the adsorption energy, in eV", "methods_and_checks": ["A model of a step in thermal atomic layer etching. Materials and reagents are varied systematically, so this pair needn't be a known or workable etch. A star marks what is bound to the surface. Each gas is the one written molecule, though some would condense or form dimers, as those of Al and Ga do strongly. Plane-wave PAW DFT on slabs in the DFT code, with no zero-point terms. A learned potential proposed the structures, r²SCAN+rVV10 converged them, and any other method is a single point on those. This sort missed our check against the temperatures at which chlorosilanes begin to exchange Cl for F on fluoride powders, which tests only an order. Over 14 cases, the path's highest point over the free reagent in r²SCAN+rVV10 put 16 of 22 like pairs (73%) in the measured order, where the mark was 75% and chance gives 50%. No other reagent or sort of surface was tested. Si(CH₃)₄, which doesn't react, lay above SiCl₄ on 5 of the 5 fluorides that have both values, where the mark was 5 of 6. No single step's measured barrier was found. RPBE has no dispersion term, so can put a state that dispersion binds, as it does a large adsorbed molecule, far too high. The methods' agreement is therefore also counted without it. A search with twice the effort and another seed led DFT to a highest saddle or a product over 0.1 eV lower in 8 of 28 repeated cases (by up to 1.19 eV), and to another sort of outcome in 3. On bare oxides alone, it found a lower one in 4 of 7. "], "members": [{"member": "SiCl₂(CH₃)₂", "note": "F* + SiCl₂(CH₃)₂ → Cl* + SiFCl(CH₃)₂. Its own record lists a doubt.", "r²SCAN+rVV10": -0.4, "HSE06-D3(BJ)": -0.2, "rev-vdW-DF2": -0.54, "RPBE": 0.27, "ωB97M-V": -0.35}, {"member": "SiCl₃(CH₃)", "note": "F* + SiCl₃(CH₃) → Cl* + SiFCl₂(CH₃).", "r²SCAN+rVV10": -0.41, "HSE06-D3(BJ)": -0.36, "rev-vdW-DF2": -0.27, "RPBE": 0.45, "ωB97M-V": -0.41}, {"member": "SiCl₄", "note": "F* + SiCl₄ → Cl* + SiFCl₃.", "r²SCAN+rVV10": -0.36, "HSE06-D3(BJ)": -0.33, "rev-vdW-DF2": -0.23, "RPBE": 0.42, "ωB97M-V": -0.35}, {"member": "SiHCl(CH₃)₂", "note": "F* + SiHCl(CH₃)₂ → Cl* + SiHF(CH₃)₂. Its own record lists a doubt.", "r²SCAN+rVV10": -0.44, "HSE06-D3(BJ)": -0.28, "rev-vdW-DF2": -0.62, "RPBE": -0.03, "ωB97M-V": -0.42}], "agreement": {"margin": 0.03, "all methods but RPBE": {"on_each_member's_sign": {"agree": 4, "disagree": 0}, "on_each_pair's_order": {"agree": 1, "disagree": 4, "too_close_to_tell": 1}}, "all methods": {"on_each_member's_sign": {"agree": 0, "disagree": 3, "too_close_to_tell": 1}, "on_each_pair's_order": {"agree": 1, "disagree": 4, "too_close_to_tell": 1}}, "HSE06-D3(BJ) against r²SCAN+rVV10": {"on_each_member's_sign": {"agree": 4, "disagree": 0}, "on_each_pair's_order": {"agree": 1, "disagree": 2, "too_close_to_tell": 3}, "mean_difference": 0.11, "mean_absolute_difference_as_percent_of_the_mean_size": 27.3, "mean_absolute_difference_in_changes_between_members_as_percent_of_their_mean_size": 248.0}, "rev-vdW-DF2 against r²SCAN+rVV10": {"on_each_member's_sign": {"agree": 4, "disagree": 0}, "on_each_pair's_order": {"agree": 4, "disagree": 0, "too_close_to_tell": 2}, "mean_difference": -0.0125, "mean_absolute_difference_as_percent_of_the_mean_size": 36.6, "mean_absolute_difference_in_changes_between_members_as_percent_of_their_mean_size": 492.0}, "ωB97M-V against r²SCAN+rVV10": {"on_each_member's_sign": {"agree": 4, "disagree": 0}, "on_each_pair's_order": {"agree": 3, "disagree": 0, "too_close_to_tell": 3}, "mean_difference": 0.02, "mean_absolute_difference_as_percent_of_the_mean_size": 5.0, "mean_absolute_difference_in_changes_between_members_as_percent_of_their_mean_size": 64.0}, "RPBE against r²SCAN+rVV10": {"on_each_member's_sign": {"agree": 0, "disagree": 3, "too_close_to_tell": 1}, "on_each_pair's_order": {"agree": 3, "disagree": 0, "too_close_to_tell": 3}, "mean_difference": 0.68, "mean_absolute_difference_as_percent_of_the_mean_size": 168.9, "mean_absolute_difference_in_changes_between_members_as_percent_of_their_mean_size": 584.0}}}, {"quantity": "the reaction energy, in eV", "methods_and_checks": ["A model of a step in thermal atomic layer etching. Materials and reagents are varied systematically, so this pair needn't be a known or workable etch. A star marks what is bound to the surface. Each gas is the one written molecule, though some would condense or form dimers, as those of Al and Ga do strongly. Plane-wave PAW DFT on slabs in the DFT code, with no zero-point terms. A learned potential proposed the structures, r²SCAN+rVV10 converged them, and any other method is a single point on those. This sort missed our check against the temperatures at which chlorosilanes begin to exchange Cl for F on fluoride powders, which tests only an order. Over 14 cases, the path's highest point over the free reagent in r²SCAN+rVV10 put 16 of 22 like pairs (73%) in the measured order, where the mark was 75% and chance gives 50%. No other reagent or sort of surface was tested. Si(CH₃)₄, which doesn't react, lay above SiCl₄ on 5 of the 5 fluorides that have both values, where the mark was 5 of 6. No single step's measured barrier was found. RPBE has no dispersion term, so can put a state that dispersion binds, as it does a large adsorbed molecule, far too high. The methods' agreement is therefore also counted without it. A search with twice the effort and another seed led DFT to a highest saddle or a product over 0.1 eV lower in 8 of 28 repeated cases (by up to 1.19 eV), and to another sort of outcome in 3. On bare oxides alone, it found a lower one in 4 of 7. "], "members": [{"member": "SiCl₂(CH₃)₂", "note": "F* + SiCl₂(CH₃)₂ → Cl* + SiFCl(CH₃)₂. Its own record lists a doubt.", "r²SCAN+rVV10": -0.77, "HSE06-D3(BJ)": -0.8, "rev-vdW-DF2": -0.76, "RPBE": -0.62, "ωB97M-V": -0.82}, {"member": "SiCl₃(CH₃)", "note": "F* + SiCl₃(CH₃) → Cl* + SiFCl₂(CH₃).", "r²SCAN+rVV10": -0.82, "HSE06-D3(BJ)": -0.85, "rev-vdW-DF2": -0.8, "RPBE": -0.66, "ωB97M-V": -0.87}, {"member": "SiCl₄", "note": "F* + SiCl₄ → Cl* + SiFCl₃.", "r²SCAN+rVV10": -0.84, "HSE06-D3(BJ)": -0.86, "rev-vdW-DF2": -0.81, "RPBE": -0.67, "ωB97M-V": -0.88}, {"member": "SiHCl(CH₃)₂", "note": "F* + SiHCl(CH₃)₂ → Cl* + SiHF(CH₃)₂. Its own record lists a doubt.", "r²SCAN+rVV10": -0.69, "HSE06-D3(BJ)": -0.73, "rev-vdW-DF2": -0.69, "RPBE": -0.54, "ωB97M-V": -0.74}], "agreement": {"margin": 0.03, "all methods but RPBE": {"on_each_member's_sign": {"agree": 4, "disagree": 0}, "on_each_pair's_order": {"agree": 5, "disagree": 0, "too_close_to_tell": 1}}, "all methods": {"on_each_member's_sign": {"agree": 4, "disagree": 0}, "on_each_pair's_order": {"agree": 5, "disagree": 0, "too_close_to_tell": 1}}, "HSE06-D3(BJ) against r²SCAN+rVV10": {"on_each_member's_sign": {"agree": 4, "disagree": 0}, "on_each_pair's_order": {"agree": 5, "disagree": 0, "too_close_to_tell": 1}, "mean_difference": -0.03, "mean_absolute_difference_as_percent_of_the_mean_size": 3.8, "mean_absolute_difference_in_changes_between_members_as_percent_of_their_mean_size": 12.0}, "rev-vdW-DF2 against r²SCAN+rVV10": {"on_each_member's_sign": {"agree": 4, "disagree": 0}, "on_each_pair's_order": {"agree": 5, "disagree": 0, "too_close_to_tell": 1}, "mean_difference": 0.015, "mean_absolute_difference_as_percent_of_the_mean_size": 1.9, "mean_absolute_difference_in_changes_between_members_as_percent_of_their_mean_size": 20.0}, "ωB97M-V against r²SCAN+rVV10": {"on_each_member's_sign": {"agree": 4, "disagree": 0}, "on_each_pair's_order": {"agree": 5, "disagree": 0, "too_close_to_tell": 1}, "mean_difference": -0.0475, "mean_absolute_difference_as_percent_of_the_mean_size": 6.1, "mean_absolute_difference_in_changes_between_members_as_percent_of_their_mean_size": 6.0}, "RPBE against r²SCAN+rVV10": {"on_each_member's_sign": {"agree": 4, "disagree": 0}, "on_each_pair's_order": {"agree": 5, "disagree": 0, "too_close_to_tell": 1}, "mean_difference": 0.157, "mean_absolute_difference_as_percent_of_the_mean_size": 20.2, "mean_absolute_difference_in_changes_between_members_as_percent_of_their_mean_size": 14.0}}}]}